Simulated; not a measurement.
{"formula": "Ta4AlB10", "space_group": "P6/mmm", "property": "orbital make-up of the electronic states", "method": {"name": "r²SCAN, with Löwdin's projections of the states", "program": "our DFT code", "known_error": "In our tests on 61 crystals, our DFT code and VASP agreed within 0.05 eV on a centre and 1 point on a share nine times in ten, but another choice of orbitals often changes a share by 10 to 60% of itself, and typically moves a centre by 0.1 eV, or by 0.3 for an early metal's d and 0.7 for a metal's p."}, "notes": ["Our DFT code projects the states on free atoms' orbitals, made orthogonal by Löwdin's method, and our own script averages over energy, so counts and shares are approximate.", "A shell's centre is the mean energy of the middle 80% of its filled states, over all its element's atoms, and its marks are the means around their 10% and 90% points. Its count includes its share of the bonds, so a formally empty shell has one too.", "Energies are from the Fermi level, and states are counted down to −17 eV. A shell may have gaps between its marks, so its centre is a mean and needn't be a level. Weight in a distant band can pull a mark far out, and the centre too.", "Densities of states are of both spins, and are converged to about 5%, except beside narrow peaks and in dips. Those at the Fermi level are averaged over about 0.1 eV, so beside a steep edge they take in its tail.", "The rest of the states lies in shells that aren't named, such as most elements' outer s, or in no orbital, as between the atoms. Most metals' empty p shells aren't projected on, so their neighbours' counts and shares take in part of that weight.", "These states are calculated without spin–orbit coupling, which would split Ta 5d."], "values": {"filled_shells": {"Ta 5d": {"electrons_per_atom": 3.9, "centre_eV": -4.89, "lower_mark_eV": -10.5, "upper_mark_eV": -0.9}, "Al 3p": {"electrons_per_atom": 1.4, "centre_eV": -9.02, "lower_mark_eV": -14.3, "upper_mark_eV": -3.6}, "B 2p": {"electrons_per_atom": 2.6, "centre_eV": -6.61, "lower_mark_eV": -11.5, "upper_mark_eV": -3.0}}, "states_at_the_fermi_level_per_eV_per_atom": 0.22, "mean_states_per_eV_per_atom_in_ranges_from_the_fermi_level": {"−1.5 to 0 eV": 0.17, "−0.3 to 0 eV": 0.2, "0 to 0.3 eV": 0.26, "0 to 1.5 eV": 0.31}, "shares_at_the_fermi_level_percent": {"Ta 5d": 67, "B 2p": 27, "Al 3p": 1, "the rest": 6}, "states_at_the_fermi_level_per_eV_per_atom_of_its_element": {"Ta 5d": 0.56, "Al 3p": 0.031, "B 2p": 0.089}}, "structure": {"cell": {"a": 3.053, "c": 16.772}, "sites": [["Ta", "2e", 0, 0, 0.2043], ["Ta", "2e", 0, 0, 0.4015], ["Al", "1a", 0, 0, 0], ["B", "2d", "1/3", "2/3", 0.5], ["B", "4h", "1/3", "2/3", 0.0966], ["B", "4h", "1/3", "2/3", 0.3013]], "relaxed_in": "r²SCAN", "starting_structure": "a calculated one, made by putting other elements into a structure from the Materials Project or the Crystallography Open Database and relaxing it with the learned potential PET-OMat"}, "ground_state": {"method": "r²SCAN", "program": "our DFT code", "energy_above_hull_meV_per_atom": 93, "magnetic_order": "none"}, "notes_on_the_results": {"notes": ["Within 1.5 eV of the Fermi level the density of states, per eV and atom and averaged over about 0.1 eV, is highest (0.36) at +0.65 eV. Within 1.5 eV of the Fermi level it is lowest (0.10) at the lower end of that range."]}, "run_times": {"this_property": ["Our DFT code, r²SCAN single point with density of states (15 atoms, 507 k-points, 2,500-point k-mesh for the density of states): 14 s on 16 vCPUs (AMD EPYC)."]}}